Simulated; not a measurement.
{"formula": "NaTmS2", "space_group": "R-3m", "property": "lattice thermal conductivity", "of": {"temperature_K": 600}, "method": {"name": "the phonons' Boltzmann equation with three-phonon, four-phonon and isotope scattering, and wave-like tunnelling between branches, on forces from r²SCAN", "program": "Our DFT code, phono3py 4.13 and FourPhonon 1.3, with our own scripts for the force constants", "known_error": "In our test of r²SCAN near 300 K on 7 crystals with such strongly damped phonons, it was typically a factor of 1.4 from the measured value, and mostly too low."}, "notes": ["The conductivity is a mean over directions, for the perfect lattice as it is at 0 K, whether or not that survives to this temperature.", "The force constants were fitted to the forces in 108 randomly displaced supercells, with Born charges found by perturbation theory in our DFT code with r²SCAN.", "The strongest bonds set the cubic forces' share, which says little of a loosely held atom.", "The carriers' medians are weighted by the heat that each mode carries, and that of the free path needn't be the product of the other two. These medians follow whichever modes still carry the heat, so more scattering can raise them.", "The carriers' speed along a direction is only its part that way, and the figures that name no direction are of the mean.", "Branches are counted from the lowest at each wavevector.", "The phonons' mesh has 3,969 wavevectors, and a listed mode's share of the heat is that of all its equivalent wavevectors together. The modes nearest Γ also stand for the longer waves that the mesh misses, so their shares, and those of the lowest frequencies, depend on the mesh. The four-phonon rates are sampled at random, so the lifetime and share of a mode that is scattered mostly that way can be far off.", "Tunnelling between branches is in the conductivity, and is left out of the shares of the heat and of the medians.", "The 4f levels of Tm, which scatter phonons and hold heat in a real crystal, are left out.", "Wavevectors q are in the reciprocal axes of the conventional cell.", "Our tests of these vibrations against measurement had no crystal with a partly filled 4f shell in the core.", "The remaining notes are on the crystal's structure and ground state.", "Tm is calculated as trivalent, with its 4f electrons held in the core, so their moment and levels are left out. Its PAW file is pslibrary's, regenerated with an added f projector that was set by agreement with VASP.", "Tm's empty 4f level may really lie below the conduction band, and narrow the gap.", "The gap in r²SCAN is usually too narrow, unless a real 4f level lies inside it."], "caution": "Some of these results are doubtful; see the notes after them.", "values": {"conductivity_W_per_m_K": 2.1, "conductivity_by_axis_W_per_m_K": {"a": 2.6, "b": 2.6, "c": 1.1}, "isotopically_pure_conductivity_W_per_m_K": 2.1, "conductivity_in_100_nm_grains_W_per_m_K": 1.7, "conductivity_by_axis_within_one_100_nm_grain_W_per_m_K": {"a": 2.2, "b": 2.2, "c": 0.7}, "frequency_below_which_heat_is_carried_in_100_nm_grains_cm-1": {"50%": 75, "90%": 148}, "percent_of_heat_by_the_lowest_three_branches_in_100_nm_grains": 88, "lattice_thermal_diffusivity_mm2_per_s": 1.1, "isochoric_heat_capacity_MJ_per_m3_K": 1.86, "heat_carriers": {"median_free_path_nm": 9.2, "median_speed_km_per_s": 2.3, "median_lifetime_ps": 4.2, "percent_of_heat_capacity_that_carries_half_the_heat": 2.5}, "heat_carriers_along_the_best_direction": {"median_speed_km_per_s": 1.7, "median_lifetime_ps": 4.0, "percent_of_heat_capacity_that_carries_half_the_heat": 2.0}, "heat_carriers_along_the_worst_direction": {"median_speed_km_per_s": 1.9, "median_lifetime_ps": 13, "percent_of_heat_capacity_that_carries_half_the_heat": 0.08}, "frequency_below_which_heat_is_carried_cm-1": {"50%": 67, "90%": 128}, "percent_of_heat_by_frequency_cm-1": {"0 to 25": 17, "25 to 50": 18, "50 to 75": 22, "75 to 100": 23, "100 to 125": 10, "125 to 150": 2, "150 to 175": 2, "175 to 200": 1, "200 to 225": 2, "over 225": 4}, "percent_of_heat_by_branch": {"1": 18, "2": 34, "3": 38, "4": 1, "5": 2, "6": 1, "7 to 12": 6}, "modes_that_carry_the_most_heat": [{"branch": 3, "at": "q = (1/21, 0, 0)", "equivalent_wavevectors": 6, "frequency_cm-1": 24, "speed_km_per_s": 5.0, "lifetime_ps": 27, "percent_of_heat": 4.1}, {"branch": 3, "at": "q = (0, 0, 1/3)", "equivalent_wavevectors": 2, "frequency_cm-1": 22, "speed_km_per_s": 3.9, "lifetime_ps": 76, "percent_of_heat": 3.1}, {"branch": 2, "at": "q = (1/21, 0, 1/3)", "equivalent_wavevectors": 6, "frequency_cm-1": 19, "speed_km_per_s": 2.6, "lifetime_ps": 69, "percent_of_heat": 2.9}, {"branch": 1, "at": "q = (0, 1/21, 1/3)", "equivalent_wavevectors": 6, "frequency_cm-1": 20, "speed_km_per_s": 2.6, "lifetime_ps": 52, "percent_of_heat": 2.2}, {"branch": 2, "at": "q = (1/21, 0, 0)", "equivalent_wavevectors": 6, "frequency_cm-1": 14, "speed_km_per_s": 3.0, "lifetime_ps": 29, "percent_of_heat": 1.6}, {"branch": 1, "at": "q = (1/21, 0, 1/3)", "equivalent_wavevectors": 6, "frequency_cm-1": 19, "speed_km_per_s": 2.5, "lifetime_ps": 35, "percent_of_heat": 1.3}, {"branch": 3, "at": "q = (0, 1/21, 1/3)", "equivalent_wavevectors": 6, "frequency_cm-1": 30, "speed_km_per_s": 4.0, "lifetime_ps": 12, "percent_of_heat": 1.3}, {"branch": 3, "at": "q = (1/21, 1/21, 0)", "equivalent_wavevectors": 6, "frequency_cm-1": 40, "speed_km_per_s": 4.8, "lifetime_ps": 10, "percent_of_heat": 1.2}], "heat_capacity_weighted_anharmonic_linewidth_percent_of_frequency": 4.7, "that_linewidth_without_four_phonon_scattering_percent": 3.0, "cubic_forces_at_classical_thermal_displacements_percent_of_harmonic": 28, "four_phonon_percent_of_heat_carrying_phonons_scattering": 16, "tunnelling_percent_of_conductivity": 6}, "structure": {"cell": {"a": 3.912, "c": 19.817}, "sites": [["Na", "3a", 0, 0, 0], ["Tm", "3b", 0, 0, 0.5], ["S", "6c", 0, 0, 0.2418]], "relaxed_in": "r²SCAN", "starting_structure": "a measured one from the Crystallography Open Database"}, "ground_state": {"method": "r²SCAN", "program": "our DFT code", "energy_above_hull_meV_per_atom": 0, "magnetic_order_without_4f_moments": "none"}, "notes_on_the_results": {"notes": ["The conductivity would be 22% higher without four-phonon scattering, and 2% lower in the relaxation-time approximation.", "Our own correction for the longest sound waves, which phono3py's mesh samples poorly, gives 7% of the conductivity.", "The grains' walls are taken to scatter every phonon. The conductivity in grains includes 0.12 W/(m K) of tunnelling, which was calculated again with the walls' scattering added to the modes' widths. The values by axis within one grain include tunnelling.", "Tunnelling isn't calculated again for the mean values without four-phonon scattering and with one isotope of each element, but is held at 0.12 W/(m K).", "By the fitted force constants, the lowest optical mode at Γ is 123 cm⁻¹, moving the atoms mostly perpendicular to c, with 76% of its kinetic energy on Na and 20% on Tm; and the lowest mode of the waves that double the cell, at q = (0, 0, 3/2), is 41 cm⁻¹, moving the atoms mostly perpendicular to c, with 80% of its kinetic energy on Tm and 20% on S. A mode can be low because its atoms are heavy, so these shares needn't show which atom is held most loosely.", "At 600 K its phonons are strongly damped. Heat then also shifts their frequencies, which is left out, and can change the value by a third or more.", "A separate calculation of its harmonic spectrum, by frozen waves, found no imaginary mode at its own wavevectors.", "The remaining notes are on the crystal's structure and ground state.", "Learned potentials relaxed some other structures of this formula and put them higher, and DFT didn't calculate them, so one may still be lower."]}, "run_times": {"this_property": ["Drawing of randomly displaced supercells: 1 s on 4 vCPUs (Intel Xeon).", "Our DFT code, r²SCAN single point, 104 runs: from 11 s (16 atoms, 18 k-points) to 36 s (32 atoms, 12 k-points) on 4 vCPUs (AMD EPYC), summing to 37 min.", "Our DFT code, r²SCAN single point, 8 runs: from 10 s (28 atoms, 18 k-points) to 18 s (32 atoms, 24 k-points) on 16 vCPUs (AMD EPYC), summing to 1.9 min.", "Our DFT code, r²SCAN DFPT permittivity and Born charges with their ground state (4 atoms, 108 k-points, 256-point k-mesh for the field's response in a reduced basis, 400-point k-mesh for the sum of the electric susceptibility): 71 s on 4 vCPUs (AMD EPYC).", "phono3py and FourPhonon, phonon Boltzmann transport with three-phonon scattering and randomly sampled four-phonon processes, after a fit of force constants to given forces (4 atoms, 3,969 three-phonon q-points): 3.2 min on 16 vCPUs (Intel Xeon).", "Together these used 3.9 vCPU-hours."]}}